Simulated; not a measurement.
{"formula": "KPb2Cl5", "space_group": "P2_1/c", "property": "the optical frequencies, with the atoms that move in each", "method": {"name": "lattice dynamics at Γ, starting from the crystal as relaxed in r²SCAN0", "program": "our DFT code", "run_in": "r²SCAN0", "as_run": ["Our DFT code calculated the vibrations at Γ by perturbation theory in r²SCAN0, for the relaxed crystal. The force constants come from a coarser k-mesh than usual, and are corrected by the change that r²SCAN shows between the two."], "in_general": "The harmonic frequencies at the zone centre of the primitive cell are calculated in the ground state's own method and magnetic order, for a metal or an insulator. They leave out the longitudinal shift, anharmonicity and the rest of the zone, so they can't show that a crystal is stable. Against 15 or more crystals' measurements, r²SCAN's and HSE06's highest frequency was typically 2 or 3% off, more if soft. Our DFT code gives the force constants, or VASP the forces on displaced atoms, from which our own scripts take them. The scripts impose the crystal's symmetry and the acoustic sum rule, and find the modes."}, "notes": ["Our DFT code calculated the vibrations at Γ by perturbation theory in r²SCAN0, for the relaxed crystal. The force constants come from a coarser k-mesh than usual, and are corrected by the change that r²SCAN shows between the two."], "values": {"lowest_optical_vibration_at_Γ_in_cm⁻¹": 28, "highest_vibration_at_Γ_without_the_longitudinal_shift_in_cm⁻¹": 220}, "structure": {"cell": {"a": 8.843, "b": 7.994, "c": 12.541, "beta": 90.06}, "sites": [["K", "4e", 0.0093, 0.0471, 0.3292], ["Pb", "4e", 0.244, 0.5652, 0.4947], ["Pb", "4e", 0.5096, -0.0021, 0.3257], ["Cl", "4e", 0.0406, 0.176, 0.0832], ["Cl", "4e", 0.2646, 0.6892, 0.72], ["Cl", "4e", 0.2672, 0.1519, 0.8118], ["Cl", "4e", 0.2777, 0.5407, 0.9984], ["Cl", "4e", 0.4579, 0.1646, 0.0997]], "relaxed_in": "r²SCAN0", "starting_structure": "a measured one from the Crystallography Open Database"}, "notes_on_the_results": {"notes": ["Optical vibrations at Γ in cm⁻¹, each with the element that has the largest share of its kinetic energy: 28 (94% Pb), 32 (82% Pb), 33 (94% Pb), 34 (92% Pb), 34 (94% Pb), 37 (87% Pb), 38 (86% Pb), 40 (77% Pb), 43 (82% Pb), 43 (50% Pb), 44 (55% Pb), 44 (75% Pb), 48 (73% Pb), 48 (45% Pb), 52 (65% Pb), 53 (66% Pb), 55 (59% Pb), 58 (73% Pb), 62 (73% Pb), 63 (62% Cl), 65 (54% Pb), 67 (50% Cl), 69 (53% Cl), 73 (58% Cl), 73 (52% Cl), 74 (40% K), 75 (83% Cl), 76 (47% Cl), 77 (47% Cl), 79 (67% Cl), 86 (53% Cl), 87 (53% Pb), 88 (×2, 47% Cl), 90 (49% Pb), 90 (48% K), 93 (82% Cl), 94 (53% Cl), 99 (78% Cl), 99 (60% Cl), 100 (86% Cl), 103 (63% K), 103 (60% Cl), 103 (73% Cl), 105 (66% K), 106 (48% K), 106 (54% K), 108 (59% Cl), 109 (83% Cl), 110 (88% Cl), 114 (85% Cl), 114 (51% K), 119 (94% Cl), 121 (79% Cl), 122 (87% Cl), 123 (64% K), 124 (80% Cl), 124 (90% Cl), 125 (97% Cl), 128 (91% Cl), 130 (73% Cl), 130 (94% Cl), 134 (94% Cl), 136 (98% Cl), 138 (94% Cl), 140 (93% Cl), 142 (96% Cl), 145 (88% Cl), 147 (97% Cl), 149 (92% Cl), 153 (90% Cl), 153 (98% Cl), 154 (97% Cl), 156 (96% Cl), 157 (92% Cl), 159 (96% Cl), 161 (98% Cl), 161 (98% Cl), 166 (98% Cl), 167 (96% Cl), 172 (96% Cl), 175 (96% Cl), 175 (92% Cl), 177 (92% Cl), 190 (95% Cl), 198 (95% Cl), 200 (97% Cl), 201 (92% Cl), 211 (96% Cl), 213 (94% Cl), 213 (97% Cl), 219 (99% Cl), 220 (95% Cl). In a polar crystal these are the transverse frequencies.", "Each element's frequency in cm⁻¹, if one of its atoms moved in every primitive cell, all in step, with the other atoms held, as a root mean square over sites and directions: K 97, Pb 68 and Cl 140. The root mean square of all the frequencies at Γ, with the three acoustic ones as zero, is 120 cm⁻¹."]}, "run_times": {"this_calculation": ["Our DFT code, r²SCAN0 DFPT Γ-point phonons with their ground state (32 atoms, 8 k-points): 1.8 h on 32 vCPUs (AMD EPYC).", "Our DFT code, r²SCAN DFPT Γ-point phonons with their ground state, 2 runs (32 atoms): 13 min (8 k-points) and 26 min (12 k-points) on 16 vCPUs.", "Together these used 70 vCPU-hours."]}}